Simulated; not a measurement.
{"formula": "RbCu2H3Se2O10", "space_group": "C2/m", "property": "effective masses", "method": {"name": "r²SCAN without spin–orbit coupling or phonons, as the bare bands' conductivity masses, averaged over each edge's carriers at 300 K", "program": "The DFT code and BoltzTraP2 26.3.1"}, "notes": ["A carrier's mass is the harmonic mean over directions.", "The distance to the next band is the least at one k-point, among the states within 0.1 eV of the edge.", "The moments are held in their order, which a real crystal may have lost at 300 K. Another order, even of nearly the same energy, can halve or double a heavy mass.", "Values are capped at 50 mₑ. A heavier mass is only rough, and the interpolation's noise can make it far too light.", "Coordinates of k are in the reciprocal axes of the conventional cell.", "The remaining notes are on the crystal's structure and ground state.", "r²SCAN can choose the wrong magnetic order, or give one to a crystal that really has none."], "caution": "Some of these results are doubtful; see the notes after them.", "values": {"electron_mass_mₑ": 25, "electron_masses_by_direction_mₑ": {"along b": 20, "normal to the bc plane": 22, "along c": 37}, "electron_density_of_states_mass_mₑ": 16, "effective_density_of_conduction_states_at_300_K_per_cm3": 1.6e+21, "conduction_bottom_at": "zone-boundary point k = (0.5, 0.5, 0)", "distance_to_the_next_conduction_band_of_its_spin_eV": 1.74, "hole_mass_mₑ": 6.1, "hole_masses_by_direction_mₑ": {"along b": 3.0, "at 4° from a": 6.7, "at 4° from the normal to the ab plane": "over 50"}, "hole_density_of_states_mass_mₑ": 6.9, "effective_density_of_valence_states_at_300_K_per_cm3": 4.5e+20, "valence_top_at": "zone-boundary point k = (0, 0, 0.5)", "distance_to_the_next_valence_band_of_its_spin_eV": 0.45}, "structure": {"cell": {"a": 9.153, "b": 6.474, "c": 8.078, "beta": 116.15}, "sites": [["Rb", "2a", 0, 0, 0], ["Cu", "4f", 0.25, 0.25, 0.5], ["H", "2c", 0, 0, 0.5], ["H", "4i", 0.1908, 0, 0.6989], ["Se", "4i", 0.4309, 0, 0.2233], ["O", "4i", 0.1487, 0, 0.5653], ["O", "4i", 0.3169, 0, 0.3344], ["O", "4i", 0.3211, 0, 1.0019], ["O", "8j", 0.0474, 0.2891, 0.2827]], "relaxed_in": "r²SCAN", "starting_structure": "a calculated one from the Materials Project"}, "ground_state": {"method": "r²SCAN", "program": "dft", "energy_above_hull_meV_per_atom": 0, "magnetic_order": "antiferromagnetic", "kind_of_order_is_decided_in_this_method": false}, "notes_on_the_results": {"notes": ["Holes, whose edge lies at the zone-boundary point k = (0, 0, 0.5): 3.00 mₑ along b, 6.73 at 4° from a and 120 at 4° from the normal to the ab plane, with a harmonic mean of 6.13. Their density-of-states mass, with all bands and valleys, is 6.89 mₑ. At the edge's own wavevector, the next band of its spin lies 0.54 eV lower. Among the states within 0.1 eV of the edge, that vertical distance falls to about 0.45 eV.", "The gap of these bands, 1.37 eV, is well under HSE06's, 4.14, but HSE06 can overstate the gaps of such compounds, so either may be the nearer.", "The remaining notes are on the crystal's structure and ground state.", "The magnetic order is undecided, since the lowest states are too close to rank with confidence.", "The gap depends on the order: in r²SCAN and on the same k-points, another state, with a net moment of 2.0 μB per formula unit, has a gap that is 0.29 eV narrower.", "Without a U, the gap in r²SCAN of a compound with moments on an open d shell can be several times too narrow."], "on_the_method": {"known_error": "We have no test on magnets or on bands as narrow as its electrons' and holes', whose masses depend strongly on the functional, and whose real carriers often hop as small polarons."}}, "run_times": {"this_property": ["r²SCAN single point with band energies, 4 runs (18 atoms, 192 k-points, spin-polarised): from 49 s (bands at 152 k-points) to 88 s (bands at 320 k-points) on 16 vCPUs (Intel Xeon), summing to 5.1 min.", "BoltzTraP2, band interpolation and Boltzmann transport (18 atoms, 4 bands, 402 irreducible k-points): 5 s on 4 vCPUs (AMD EPYC).", "Together these used 82 vCPU-minutes."]}}